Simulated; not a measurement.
{"formula": "BaMg4Zn", "space_group": "Pmma", "property": "surface energy and work function", "of": {"face": "(1 0 0)", "terminations": ["BaMgZn, with Mg at 1.58 Å beneath it as cut", "Mg, with Mg at 0.59 Å and Mg at 1.17 Å beneath it as cut"]}, "method": {"name": "r²SCAN on a slab", "program": "dft", "known_error": "In our r²SCAN tests, work functions were 0.2 eV too low on average and up to 0.7 (37 faces of 16 crystals), and five elements' mean surface energies within 21% of measurement; compounds' are untested."}, "notes": ["The surface stress is rough: in our test on one face of a metal, it went from 0.8 to 1.9 N/m with the mesh and the thickness.", "The slab's two sides differ, so its energy and stress are their means, and any pair of numbers is in the order of the terminations.", "The slab is bare and stoichiometric. A learned potential (PET-OMat) chose its cut and starting positions, from which r²SCAN relaxed it, with its middle held. A reconstruction may have been missed, and no other thickness was tried."], "structure": {"cell": {"a": 8.645, "b": 4.594, "c": 8.233}, "sites": [["Ba", "2e", 0.25, 0, 0.4002], ["Mg", "2a", 0, 0, 0], ["Mg", "2f", 0.25, 0.5, 0.045], ["Mg", "4j", 0.0677, 0.5, 0.724], ["Zn", "2e", 0.25, 0, 0.8077]], "relaxed_in": "r²SCAN", "starting_structure": "a calculated one from the Alexandria database", "slab": {"atoms": 24, "thickness_A": 17.3, "surface_cell": {"a": 4.59, "b": 8.23, "gamma": 90.0}}}, "values": {"mean_surface_energy_J_per_m2": 0.76, "work_function_eV": [2.48, 3.41], "mean_tensile_surface_stress_averaged_over_directions_N_per_m": 0.3, "outer_atoms_move_out_from_slab_middle_A": [{"Ba": 0.12, "Mg": -0.27, "Zn": -0.37}, {"Mg": -0.24}]}, "ground_state": {"method": "r²SCAN", "program": "dft", "energy_above_hull_meV_per_atom": 19, "magnetic_order": "none"}, "notes_on_the_results": {"notes": ["The cut breaks 13.2 Ba–Mg (3.72 to 3.94 Å), 13.2 Mg–Mg (3.08 to 3.34 Å) and 7.9 Mg–Zn (2.68 to 2.87 Å) bonds per nm², for the two new faces together.", "Another cut of this face gives 0.77 J/m², as the mean of its two sides.", "Another cut of this face gives 0.76 J/m²."]}, "run_times": {"this_property": ["The learned potential PET-OMat, first guess at the structure, which DFT may not use (12 atoms): 11 s on 4 vCPUs (AMD EPYC).", "The learned potential PET-OMat, screening and relaxations of candidate slabs, 3 runs (at most 112 atoms): from 37 s (1 face) to 5.1 min (13 faces) on 16 vCPUs, summing to 6.6 min.", "r²SCAN relaxation in a fixed cell, 6 runs (cell with vacuum): from 36 s (24 atoms, 40 k-points, 4 steps) to 2.0 min (48 atoms, 24 k-points, 5 steps) on 16 vCPUs (Intel Xeon), summing to 7.7 min.", "r²SCAN single point, 11 runs: from 19 s (24 atoms, 84 k-points, cell with vacuum) to 2.0 min (48 atoms, 48 k-points, cell with vacuum) on 16 vCPUs, summing to 11 min.", "Together these used 6.6 vCPU-hours.", "These runs were for 6 cuts of its faces together."]}}